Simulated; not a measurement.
{"material": "amorphous Hf₈₇Ti₁₃ oxide", "family": "amorphous high-κ oxides", "design": {"base": "Hf", "second": "Ti", "second_percent": 13, "third": null, "third_percent": 0, "fourth": null, "fourth_percent": 0, "nitrogen": 0}, "nominal_atomic_percent": {"Hf": 29.0, "O": 66.67, "Ti": 4.33}, "method": "One cell of this glass, which learned potentials quenched from the melt and DFT then relaxed. One cell's values scatter about the glass's. Springs kept the hot anions from pairing. So fast a quench leaves more disorder than a real glass has, and the composition may really crystallise or unmix. VASP then calculated the cells in r²SCAN+rVV10 at one k-point, without spin. A cell counts as relaxed if no force is over 0.15 eV/Å. A learned potential proposes how the ions follow a strain or a field, and directions in which it slides are pinned. That can leave one cell's modulus a fifth too high. The moduli are Voigt's averages, an upper bound. Neighbours are counted within 1.32 times the cation's usual distance to its three nearest anions, and their means are over the cations. The mean bond length averages each kind of bond's median. The formation energy is from the elements' crystals and molecules, whose runs had their own cutoff and k-meshes, with no correction. The electrons' responses are plain r²SCAN's. The spectrum is of independent electrons on a finer mesh, with the empty bands raised by HSE06's shift. Tauc's line is fitted where α is 30,000 to 200,000 per cm, and no gap is given where it ends well below the cells' lowest transitions. The index is at 633 nm, from ε∞ in a finite field, with that spectrum's dispersion.", "check_against_measurements": {"summary": "Against measurements on dense films and bulk glasses of oxides and oxynitrides, this method's mean error, and its root-mean-square error in a change, were: density 1% low and 5% (45 cases); Young's modulus 18% low and 21% (29 cases); index 1% high and 3% (34 cases); dielectric constant κ 3% low and 37% (76 cases); Tauc gap 13% low and 23% (31 cases, and 1 with no value). Over amorphous materials of all sorts, they were 1% high and 2% for 50 bond lengths, and 1% high and 13% for 53 coordination numbers. No formation energy or thermal conductivity was compared.", "properties": {"density": {"bar": "met", "least_change_taken_as_resolved": "12%"}, "Young's modulus": {"bar": "missed, with an error in a change of 21% (23% among films), against a bar of 11% and 64% for predicting no change", "least_change_taken_as_resolved": "26%"}, "refractive index": {"bar": "missed, with an error in a change of 4.1% among films, against a bar of 3.5% and 19% for predicting no change", "least_change_taken_as_resolved": "7%"}, "dielectric constant κ": {"bar": "missed, with an error in a change of 37% (45% among films), against a bar of 15% and 90% for predicting no change", "least_change_taken_as_resolved": "57%"}, "Tauc gap": {"bar": "missed, with an error in a change of 23%, against a bar of 9% and 39% for predicting no change", "least_change_taken_as_resolved": "26%"}, "mean bond length": {"bar": "missed, with an error in a change of 2.7% among films, against a bar of 2% and 22% for predicting no change", "least_change_taken_as_resolved": "4%"}, "mean coordination number": {"bar": "missed, with an error in a change of 13% (15% among films), against a bar of 10% and 69% for predicting no change", "least_change_taken_as_resolved": "17%"}}}, "atoms_in_the_cell": {"Hf": 29, "O": 68, "Ti": 5}, "density_g_per_cm3": 8.852, "youngs_modulus_gpa": 156.627, "mean_coordination": 6.265, "mean_bond_length_angstrom": 2.082, "formation_energy_ev_per_atom": -3.682, "bulk_modulus_gpa": 133.983, "shear_modulus_gpa": 60.003, "failures": [], "structure_from_the_learned_potential": {"cubic_cell_side_angstrom": 10.718, "positions_angstrom": {"Hf": [[1.478, 10.702, 6.952], [3.17, 7.64, 6.163], [4.998, 1.353, 3.901], [8.174, 5.986, 3.631], [1.898, 1.664, 9.508], [2.967, 9.839, 3.107], [7.316, 2.066, 9.045], [5.167, 10.23, 6.411], [8.111, 7.911, 1.048], [4.338, 2.973, 7.316], [4.887, 2.915, 0.056], [9.689, 10.35, 2.929], [2.881, 4.69, 4.892], [7.266, 3.215, 5.718], [0.362, 5.432, 1.137], [2.197, 5.258, 8.686], [4.107, 9.523, 10.163], [0.92, 9.659, 0.406], [8.989, 9.155, 5.838], [6.246, 6.298, 6.226], [6.049, 8.73, 3.63], [8.216, 4.641, 0.126], [1.522, 2.11, 1.99], [6.673, 0.158, 1.011], [5.465, 5.9, 9.683], [3.368, 6.734, 1.481], [5.363, 4.38, 2.875], [8.524, 2.693, 2.592], [7.096, 9.046, 8.84]], "O": [[4.786, 4.999, 0.89], [5.501, 1.651, 6.173], [4.046, 4.328, 9.138], [1.688, 6.357, 5.355], [2.316, 10.32, 9.56], [0.621, 8.243, 9.666], [3.084, 6.866, 7.988], [9.078, 0.089, 4.761], [7.582, 0.186, 9.609], [9.834, 5.782, 10.18], [10.45, 1.777, 3.08], [0.941, 1.16, 5.496], [0.206, 1.144, 8.268], [2.874, 1.518, 7.722], [1.017, 10.182, 2.499], [7.149, 6.352, 0.016], [10.696, 9.466, 6.794], [9.823, 9.124, 1.131], [2.008, 5.923, 10.677], [10.045, 6.068, 4.606], [7.384, 9.681, 7.002], [1.395, 3.493, 4.224], [1.522, 4.03, 1.782], [5.314, 2.075, 8.858], [9.3, 7.326, 7.137], [10.003, 8.528, 4.039], [3.666, 5.481, 3.105], [5.901, 4.235, 6.899], [5.009, 2.608, 2.091], [9.302, 6.417, 1.949], [8.662, 8.145, 9.68], [6.273, 6.998, 8.148], [0.391, 5.87, 7.904], [4.211, 8.107, 2.922], [7.537, 7.523, 4.979], [2.928, 2.444, 0.269], [4.392, 7.412, 10.538], [8.172, 5.115, 6.393], [0.992, 3.472, 9.068], [5.16, 9.63, 8.455], [8.463, 0.869, 1.829], [10.51, 3.695, 6.521], [2.037, 8.647, 4.535], [8.274, 2.266, 7.212], [6.582, 4.134, 9.704], [4.332, 3.315, 4.517], [2.741, 8.951, 1.059], [3.018, 1.187, 2.874], [2.748, 4.177, 6.87], [1.348, 6.853, 2.367], [6.903, 2.202, 0.423], [6.565, 5.01, 4.481], [4.333, 5.999, 5.674], [5.253, 10.449, 2.522], [5.155, 8.265, 5.706], [9.007, 3.195, 9.486], [3.821, 10.653, 4.838], [4.819, 0.501, 0.116], [9.002, 3.484, 4.416], [6.417, 9.019, 0.167], [6.846, 2.341, 3.872], [0.724, 1.009, 0.401], [7.387, 4.434, 2.12], [6.323, 10.394, 4.75], [9.693, 3.809, 1.323], [7.673, 9.392, 2.458], [6.817, 7.054, 2.565], [3.099, 9.515, 6.922]], "Ti": [[10.126, 7.223, 8.929], [10.196, 2.811, 8.12], [9.901, 5.67, 6.408], [0.054, 2.58, 4.88], [0.743, 7.398, 4.031]]}}, "structure_relaxed_by_dft": {"cubic_cell_side_angstrom": 10.685, "positions_angstrom": {"Hf": [[1.492, 10.663, 6.944], [3.17, 7.606, 6.145], [4.971, 1.345, 3.886], [8.151, 5.961, 3.608], [1.881, 1.659, 9.499], [2.958, 9.807, 3.1], [7.308, 2.064, 9.023], [5.152, 10.209, 6.401], [8.069, 7.889, 1.037], [4.33, 2.968, 7.298], [4.869, 2.898, 0.06], [9.655, 10.318, 2.913], [2.861, 4.668, 4.869], [7.231, 3.201, 5.692], [0.356, 5.433, 1.118], [2.191, 5.231, 8.658], [4.109, 9.489, 10.165], [0.917, 9.635, 0.405], [8.952, 9.137, 5.818], [6.233, 6.284, 6.205], [6.021, 8.695, 3.628], [8.185, 4.631, 0.121], [1.528, 2.138, 1.998], [6.653, 0.165, 1.003], [5.439, 5.873, 9.638], [3.362, 6.696, 1.479], [5.358, 4.359, 2.874], [8.49, 2.684, 2.57], [7.052, 9.006, 8.806]], "O": [[4.782, 4.983, 0.889], [5.509, 1.655, 6.156], [4.026, 4.287, 9.121], [1.666, 6.325, 5.349], [2.311, 10.289, 9.536], [0.621, 8.222, 9.631], [3.137, 6.816, 7.969], [9.057, 0.111, 4.747], [7.547, 0.183, 9.613], [9.796, 5.77, 10.131], [10.41, 1.762, 3.053], [0.949, 1.122, 5.464], [0.205, 1.13, 8.255], [2.871, 1.516, 7.705], [1.013, 10.133, 2.497], [7.113, 6.338, 0.002], [10.657, 9.442, 6.781], [9.783, 9.1, 1.118], [2.008, 5.912, 10.637], [10.021, 6.027, 4.561], [7.352, 9.672, 6.982], [1.405, 3.425, 4.184], [1.531, 4.059, 1.787], [5.317, 2.06, 8.83], [9.278, 7.306, 7.082], [9.943, 8.493, 4.021], [3.651, 5.45, 3.099], [5.883, 4.243, 6.886], [4.985, 2.593, 2.085], [9.263, 6.406, 1.924], [8.627, 8.12, 9.648], [6.265, 6.996, 8.123], [0.402, 5.86, 7.875], [4.186, 8.06, 2.932], [7.517, 7.507, 4.961], [2.911, 2.446, 0.287], [4.383, 7.386, 10.508], [8.162, 5.099, 6.37], [0.991, 3.466, 9.044], [5.132, 9.616, 8.439], [8.431, 0.86, 1.82], [10.496, 3.678, 6.486], [2.027, 8.616, 4.534], [8.253, 2.264, 7.191], [6.566, 4.12, 9.652], [4.32, 3.301, 4.532], [2.736, 8.921, 1.059], [3.003, 1.185, 2.878], [2.738, 4.166, 6.848], [1.338, 6.848, 2.358], [6.912, 2.226, 0.437], [6.553, 4.985, 4.48], [4.323, 5.977, 5.629], [5.202, 10.394, 2.508], [5.15, 8.24, 5.696], [8.995, 3.194, 9.456], [3.799, 10.615, 4.84], [4.809, 0.534, 0.123], [8.965, 3.452, 4.406], [6.366, 8.993, 0.165], [6.8, 2.361, 3.831], [0.713, 1.016, 0.414], [7.368, 4.437, 2.116], [6.301, 10.378, 4.723], [9.669, 3.806, 1.319], [7.635, 9.365, 2.447], [6.776, 7.023, 2.557], [3.1, 9.467, 6.916]], "Ti": [[10.087, 7.215, 8.888], [10.167, 2.797, 8.086], [9.895, 5.646, 6.374], [0.047, 2.536, 4.855], [0.731, 7.384, 4.019]]}}, "run_times": ["melt and quench on the learned potential PET-MAD-S 1.6 (with VASP's single points, to correct its pressure), 6 runs (99 to 102 atoms): 4,747 to 11,078 s each on 4 vCPUs (AMD EPYC).", "r²SCAN+rVV10 relaxation in VASP, 6 runs (99 to 102 atoms): 330 to 897 s each on 16 vCPUs (AMD EPYC, Intel Xeon).", "r²SCAN response to a field in VASP, 4 runs (99 to 102 atoms): 1,627 to 2,556 s each on 16 vCPUs (AMD EPYC).", "r²SCAN+rVV10 force constants in VASP, 4 runs (99 to 102 atoms): 710 to 2,202 s each on 16 vCPUs (AMD EPYC, Intel Xeon).", "r²SCAN+rVV10 elastic constants in VASP, 6 runs (99 to 102 atoms): 1,058 to 2,728 s each on 16 vCPUs (AMD EPYC, Intel Xeon).", "HSE06 levels in VASP, 4 runs (99 to 102 atoms): 176 to 468 s each on 16 vCPUs (AMD EPYC, Intel Xeon).", "r²SCAN optical spectrum in VASP, 4 runs (99 to 102 atoms): 603 to 1,171 s each on 16 vCPUs (AMD EPYC, Intel Xeon)."]}